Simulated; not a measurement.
{"formula": "Ag5(PO4)Se", "space_group": "P4/nmm", "property": "Seebeck coefficient against doping and temperature", "of": {"carriers": "holes"}, "method": {"name": "Boltzmann equation at a constant relaxation time, on HSE06's bands with spin–orbit coupling, as our own script fitted them to its levels and r²SCAN's", "program": "The DFT code and BoltzTraP2 26.3.1", "known_error": "In our tests on 16 doped crystals with gaps under 1 eV in r²SCAN, it missed 66 measured coefficients by 20 μV/K in the median, and nine in ten by under 70."}, "notes": ["BoltzTraP2 interpolated the bands from 284 k-points that symmetry leaves distinct, and misses further points near the edges by about 1 meV.", "Each mass is that of one parabolic band with as many holes and the same conductivity or Seebeck coefficient.", "The values without an axis are for grains of all orientations side by side.", "While one sign of carrier conducts, the coefficient depends on how the relaxation time changes with energy, and not on its length. The second set of values has scattering in proportion to the density of states, which in doped crystals missed measurements by more, nearly always falling short, and sometimes had the wrong sign.", "Doping only moves the Fermi level in the static crystal's bands, which is crude at 10²¹ per cm³. Phonon drag and polarons are left out, and whether the crystal can be so doped or so heated isn't calculated.", "The remaining notes are on the crystal's structure and ground state.", "r²SCAN puts Cu's and Ag's filled d levels too high, so such a compound's gap is typically 0.8 to 1.5 eV too narrow, and can close."], "caution": "Some of these results are doubtful; see the notes after them.", "structure": {"origin_choice": 2, "cell": {"a": 6.872, "c": 7.29}, "sites": [["Ag", "2c", 0.25, 0.25, 0.0308], ["Ag", "8j", 0.032, 0.032, 0.3053], ["P", "2a", 0.75, 0.25, 0], ["O", "8i", 0.25, 0.5656, 0.8775], ["Se", "2c", 0.25, 0.25, 0.5082]], "relaxed_in": "r²SCAN", "starting_structure": "a calculated one from the Materials Project"}, "values": {"net_doping_per_cm3": [1e+18, 1e+19, 1e+20, 1e+21], "seebeck_coefficient_microvolt_per_K": {"300 K": [562, 365, 180, 64], "600 K": [663, 465, 272, 112], "900 K": [717, 520, 324, 143]}, "seebeck_coefficient_with_scattering_by_density_of_states_microvolt_per_K": {"300 K": [506, 310, 132, 23], "600 K": [598, 401, 209, 64], "900 K": [645, 459, 265, 105]}, "seebeck_coefficient_by_axis_microvolt_per_K": {"a": {"300 K": [563, 366, 181, 67], "600 K": [667, 469, 276, 117], "900 K": [722, 525, 329, 147]}, "c": {"300 K": [554, 356, 170, 31], "600 K": [632, 434, 239, 60], "900 K": [670, 475, 278, 89]}}, "conductivity_over_relaxation_time_1e18_per_ohm_m_s": {"300 K": [0.045, 0.45, 4.4, 40], "600 K": [0.042, 0.42, 4.1, 38], "900 K": [0.039, 0.39, 3.8, 35]}, "conductivity_over_relaxation_time_by_axis_1e18_per_ohm_m_s": {"a": {"300 K": [0.058, 0.58, 5.7, 54], "600 K": [0.055, 0.55, 5.5, 52], "900 K": [0.053, 0.53, 5.2, 49]}, "c": {"300 K": [0.018, 0.18, 1.7, 11], "600 K": [0.015, 0.15, 1.4, 9.4], "900 K": [0.011, 0.11, 1.1, 7.7]}}, "undoped_seebeck_coefficient_microvolt_per_K": {"900 K": -178}, "undoped_seebeck_coefficient_with_scattering_by_density_of_states_microvolt_per_K": {"900 K": -715}, "undoped_seebeck_coefficient_by_axis_microvolt_per_K": {"a": {"900 K": -52}, "c": {"900 K": -578}}, "undoped_conductivity_over_relaxation_time_1e18_per_ohm_m_s": {"900 K": 0.0019}, "undoped_conductivity_over_relaxation_time_by_axis_1e18_per_ohm_m_s": {"a": {"900 K": 0.0021}, "c": {"900 K": 0.0013}}, "undoped_carriers_of_each_sign_per_cm3": {"900 K": 1.7e+16}, "fermi_level_below_the_valence_band_top_eV": {"300 K": [-0.1, -0.04, 0.03, 0.19], "600 K": [-0.27, -0.15, -0.02, 0.17], "900 K": [-0.45, -0.27, -0.09, 0.14]}, "conductivity_mass_in_electron_masses": {"300 K": [0.63, 0.63, 0.64, 0.71], "600 K": [0.67, 0.67, 0.68, 0.75], "900 K": [0.73, 0.73, 0.73, 0.8]}, "seebeck_mass_in_electron_masses": {"300 K": [1.7, 1.7, 1.7, 2.2], "600 K": [1.9, 1.9, 1.9, 2.1], "900 K": [1.9, 1.9, 1.9, 1.9]}, "highest_power_factor_over_relaxation_time_1e10_W_per_m_K2_s": {"300 K": 16, "600 K": 48, "900 K": 73}, "doping_at_that_power_factor_per_cm3": {"300 K": 1e+21, "600 K": 8e+20, "900 K": 8e+20}, "seebeck_coefficient_at_that_power_factor_microvolt_per_K": {"300 K": 64, "600 K": 126, "900 K": 160}, "with_a_coefficient_of_at_least_100_microvolt_per_K": {"highest_power_factor_over_relaxation_time_1e10_W_per_m_K2_s": {"300 K": 15}, "doping_at_that_power_factor_per_cm3": {"300 K": 3e+20}, "seebeck_coefficient_at_that_power_factor_microvolt_per_K": {"300 K": 111}}, "gap_of_these_bands_eV": 1.34}, "ground_state": {"method": "r²SCAN", "program": "dft", "energy_above_hull_meV_per_atom": 0, "magnetic_order": "none"}, "notes_on_the_results": {"notes": ["The bands are r²SCAN's, corrected by a fit to HSE06's own levels at 36 k-points. Near the edges the fit misses a point that is left out of it by about 3 meV, on average.", "The bands have a gap of 1.34 eV, against a gap of 0.61 eV in r²SCAN with spin–orbit coupling.", "Within 0.3 eV of their top, the valence bands have maxima at M (one valley, shared by 2 bands) and at Z (one valley, 0.28 eV lower). Valleys with a barrier of under 15 meV between them count as one.", "At 900 K and light doping, the undoped crystal's own electrons and holes shrink the second set's values, which then hang on the gap.", "The undoped values hang on the gap, and the coefficient above all on the assumption that electrons and holes have the same relaxation time. At 900 K they hold only for a perfect crystal, since a real one's defects can outnumber so few carriers. At 300 and 600 K the gap is too wide for the sums to give them.", "The highest power factor is sought among the dopings of 10¹⁷ to 10²¹ per cm³ that give the coefficient the carriers' own sign, and leave the Fermi level within 0.5 eV of the gap. At 300 K it is still rising at one of those limits. At 300 K its coefficient is under 100 μV/K in size, so the carriers' own conduction of heat would leave a poor thermoelectric."]}, "run_times": {"this_property": ["r²SCAN+SOC single point with band energies, 9 runs (22 atoms, 54 k-points): from 20 s (bands at 6 k-points) to 69 s (bands at 52 k-points) on 16 vCPUs (AMD EPYC), summing to 7.0 min.", "Gaussian-process model of a hybrid's correction to the bands, 3 runs: 2 s each on 4 vCPUs (AMD EPYC), summing to 6 s.", "HSE06+SOC single point with band energies, 5 runs (22 atoms, 3×3×3 k-mesh, bands at 6 k-points, light settings): 3.2 to 4.1 min each on 16 vCPUs (AMD EPYC), summing to 18 min.", "BoltzTraP2, band interpolation and Boltzmann transport (22 atoms, 6 bands, 284 irreducible k-points): 4 s on 4 vCPUs (AMD EPYC).", "BoltzTraP2, band interpolation and search for valleys (22 atoms, 6 bands, 284 irreducible k-points): 3 s on 4 vCPUs (AMD EPYC).", "Together these used 6.7 vCPU-hours."]}}